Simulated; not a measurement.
{"formula": "CaBiGaO5", "space_group": "C2/c", "property": "phonon spectrum", "method": {"name": "harmonic phonons by finite displacements in r²SCAN", "program": "Our DFT code for the forces and phonopy 4.13 for the interpolation, with our own scripts for the force constants and sums", "known_error": "In our tests of r²SCAN, 11 of 136 crystals with a measured structure had an imaginary mode, and in 7 crystals whose lowest mode was at 20i to 73i cm⁻¹, VASP's lay within 9 cm⁻¹ of it."}, "notes": ["The force constants are from frozen waves at 6 distinct wavevectors, on a superlattice that is at least 11 Å across.", "The LO–TO splitting is from Born charges and ε∞ found by perturbation theory in our DFT code with r²SCAN.", "The zone's boundary is listed only where a wave doubles the cell.", "The dispersion's lines are in the reciprocal axes of the conventional cell, and run from Γ up to the wave that doubles the primitive cell. A point with * is interpolated, which is least sure for the lowest branches, and can make a real mode imaginary. At ζ = 0 the longitudinal modes have their shift for that direction. A mode with * that lies below the lowest calculated one may be the interpolation's own error.", "A negative frequency is an imaginary one.", "Wavevectors q are in the reciprocal axes of the conventional cell. After ≡ comes the shortest equivalent one.", "The vibrations are calculated without spin–orbit coupling, which can shift them with such heavy atoms.", "The remaining notes are on the crystal's structure and ground state.", "The gap in r²SCAN is typically 20 to 30% too narrow, by our tests."], "caution": "Some of these results are doubtful; see the notes after them.", "values": {"has_imaginary_modes": true, "most_imaginary_frequency_cm-1": -65, "most_imaginary_at": "q = (1, 0, 0) ≡ (0, 1, 0)", "highest_frequency_cm-1": 741, "optical_frequencies_at_gamma_cm-1": [-42, 26, 94, 103, 107, 128, 134, 140, 170, 179, 180, 202, 205, 214, 224, 228, 237, 237, 249, 259, 266, 268, 281, 326, 342, 377, 388, 402, 413, 421, 429, 431, 459, 475, 479, 581, 594, 606, 624, 631, 640, 682, 731, 733, 735], "frequencies_at_zone_boundary_cm-1": {"q = (1, 0, 0) ≡ (0, 1, 0)": [-65, -48, 59, 88, 103, 116, 117, 128, 132, 151, 160, 162, 189, 191, 194, 196, 217, 221, 228, 235, 241, 247, 267, 272, 280, 304, 315, 323, 379, 390, 397, 398, 443, 448, 454, 461, 492, 500, 570, 606, 623, 635, 675, 676, 717, 722, 727, 735], "q = (1/2, 1/2, 0)": [-45, 19, 48, 67, 89, 103, 121, 135, 142, 145, 152, 163, 172, 176, 195, 199, 200, 206, 218, 247, 249, 262, 268, 275, 281, 296, 316, 323, 368, 389, 404, 416, 429, 435, 454, 456, 486, 504, 587, 608, 612, 630, 663, 675, 700, 721, 736, 741], "q = (1, 0, 1/2) ≡ (0, 1, 1/2)": [-28, -28, 96, 96, 104, 104, 122, 122, 141, 141, 157, 157, 166, 166, 200, 200, 234, 234, 237, 237, 250, 250, 257, 257, 290, 290, 324, 324, 377, 377, 402, 402, 439, 439, 455, 455, 495, 495, 597, 597, 633, 633, 665, 665, 722, 722, 730, 730], "q = (1/2, 1/2, 1/2)": [-24, 12, 67, 77, 96, 102, 113, 121, 138, 144, 161, 161, 176, 184, 186, 194, 213, 218, 230, 234, 246, 246, 266, 277, 295, 296, 299, 321, 375, 382, 410, 415, 420, 438, 454, 462, 488, 499, 590, 600, 621, 624, 655, 671, 702, 725, 737, 741], "q = (0, 0, 1/2)": [17, 17, 55, 55, 76, 76, 109, 109, 145, 145, 159, 159, 171, 171, 201, 201, 214, 214, 233, 233, 250, 250, 262, 262, 314, 314, 327, 327, 396, 396, 403, 403, 420, 420, 445, 445, 479, 479, 604, 604, 621, 621, 646, 646, 728, 728, 736, 736]}, "dispersion_cm-1": {"(ζ, 0, 0)": {"ζ = 0": [-42, 0, 0, 0, 26, 94, 103, 107, 128, 134, 141, 170, 179, 183, 205, 205, 214, 228, 230, 237, 237, 251, 259, 266, 281, 325, 326, 342, 378, 388, 402, 413, 421, 429, 459, 474, 475, 479, 581, 594, 615, 631, 640, 662, 720, 731, 733, 735], "ζ = 1/2*": [-44, 21, 47, 80, 84, 103, 115, 132, 144, 147, 153, 162, 169, 181, 193, 197, 209, 217, 225, 231, 237, 262, 264, 270, 289, 299, 319, 327, 368, 384, 407, 413, 430, 434, 454, 454, 494, 498, 583, 611, 631, 634, 643, 668, 710, 716, 737, 739], "ζ = 1": [-65, -48, 59, 88, 103, 116, 117, 128, 132, 151, 160, 162, 189, 191, 194, 196, 217, 221, 228, 235, 241, 247, 267, 272, 280, 304, 315, 323, 379, 390, 397, 398, 443, 448, 454, 461, 492, 500, 570, 606, 623, 635, 675, 676, 717, 722, 727, 735]}, "(0, ζ, 0)": {"ζ = 0": [-42, 0, 0, 0, 25, 94, 103, 107, 128, 134, 140, 170, 180, 180, 202, 214, 222, 224, 228, 237, 237, 249, 266, 268, 272, 281, 326, 349, 377, 402, 409, 413, 429, 431, 450, 459, 475, 507, 581, 594, 606, 624, 631, 682, 723, 731, 734, 735], "ζ = 1/2*": [-64, -31, 39, 64, 100, 101, 117, 117, 128, 135, 154, 163, 182, 184, 193, 199, 217, 217, 226, 240, 241, 259, 263, 268, 279, 296, 326, 330, 378, 398, 398, 405, 438, 441, 454, 461, 482, 504, 574, 600, 614, 631, 652, 678, 722, 725, 732, 737], "ζ = 2/3*": [-65, -40, 49, 77, 103, 116, 120, 124, 128, 142, 157, 158, 179, 188, 195, 202, 212, 218, 232, 235, 239, 256, 268, 269, 279, 302, 321, 324, 379, 393, 397, 402, 441, 444, 455, 461, 486, 502, 572, 604, 617, 634, 663, 676, 721, 722, 730, 736], "ζ = 1": [-65, -48, 59, 88, 103, 116, 117, 128, 132, 151, 160, 162, 189, 191, 194, 196, 217, 221, 228, 235, 241, 247, 267, 272, 280, 304, 315, 323, 379, 390, 397, 398, 443, 448, 454, 461, 492, 500, 570, 606, 623, 635, 675, 676, 717, 722, 727, 735]}, "(0, 0, ζ)": {"ζ = 0": [-42, 0, 0, 0, 63, 94, 103, 107, 128, 134, 157, 170, 179, 183, 202, 205, 214, 228, 237, 237, 241, 250, 259, 266, 281, 321, 326, 342, 388, 400, 402, 413, 421, 429, 431, 459, 475, 479, 581, 594, 609, 631, 640, 672, 725, 731, 733, 735], "ζ = 1/4*": [-35, 25, 36, 55, 65, 81, 93, 119, 136, 143, 157, 162, 174, 179, 202, 206, 211, 222, 233, 240, 244, 247, 259, 266, 293, 323, 324, 337, 390, 399, 402, 410, 421, 422, 438, 454, 477, 480, 595, 598, 608, 629, 640, 664, 726, 730, 735, 736], "ζ = 1/2": [17, 17, 55, 55, 76, 76, 109, 109, 145, 145, 159, 159, 171, 171, 201, 201, 214, 214, 233, 233, 250, 250, 262, 262, 314, 314, 327, 327, 396, 396, 403, 403, 420, 420, 445, 445, 479, 479, 604, 604, 621, 621, 646, 646, 728, 728, 736, 736]}}, "density_of_states": {"bin_width_cm-1": 40, "percent_of_modes": [2, 3, 7, 9, 8, 10, 9, 6, 3, 4, 7, 5, 4, 0, 2, 6, 4, 2, 6], "percent_imaginary": 2.8}, "mean_frequency_cm-1": null, "zero_point_energy_meV_per_atom": null, "vibrational_entropy_J_per_K_mol_atoms": null, "isochoric_heat_capacity_J_per_K_mol_atoms": null}, "structure": {"cell": {"a": 6.861, "b": 9.309, "c": 7.537, "beta": 114.34}, "sites": [["Ca", "4e", 0, 0.339, 0.25], ["Bi", "4a", 0, 0, 0], ["Ga", "4e", 0, 0.6855, 0.25], ["O", "4e", 0, 0.0924, 0.25], ["O", "8f", 0.1185, 0.2044, 0.6176], ["O", "8f", 0.1801, 0.4461, 0.9244]], "relaxed_in": "r²SCAN", "starting_structure": "a calculated one from the Alexandria database"}, "ground_state": {"method": "r²SCAN", "program": "our DFT code", "energy_above_hull_meV_per_atom": 2, "magnetic_order": "none"}, "notes_on_the_results": {"notes": ["There are imaginary modes at 5 of the 6 wavevectors that were calculated. The lowest calculated mode is 65i cm⁻¹ at the zone-boundary point q = (1, 0, 0) ≡ (0, 1, 0). It has 79% of its kinetic energy on Ca and 17% on O, and moves the atoms mostly along c. Ca moves furthest. So the crystal would distort at 0 K, unless zero-point motion prevents it. Heat can make such a structure stable, which harmonic phonons can't show.", "The optical frequencies at Γ are without the shift of the longitudinal modes, which takes none above the highest.", "The sums over the modes don't count as values, since they need every mode to be real. With every imaginary mode, which is 2.8% of all, taken as a real one of the same size, the sums over the zone give a mean frequency of 336 cm⁻¹, a zero-point energy of 62.5 meV per atom, and at 298 K an entropy of 22.5 and a heat capacity of 19.5 J/(K·mol of atoms). The lowest gap in the spectrum runs from 349 to 366 cm⁻¹."]}, "run_times": {"this_property": ["Our DFT code, r²SCAN single point (16 atoms, 128 k-points): 22 s on 4 vCPUs (AMD EPYC).", "Our DFT code, r²SCAN single point, 122 runs: from 9 s (16 atoms, 128 k-points) to 34 s (32 atoms, 64 k-points) on 16 vCPUs (AMD EPYC), summing to 43 min.", "Our DFT code, r²SCAN DFPT permittivity and Born charges with their ground state (16 atoms, 84 k-points, further k-points of its own for the field's response): 48 s on 16 vCPUs (AMD EPYC).", "phonopy, phonon spectrum and thermal properties from given force constants (16 atoms): 4 s on 4 vCPUs (AMD EPYC).", "phonopy, phonon density of states from given force constants (16 atoms): 2 s on 4 vCPUs (AMD EPYC).", "phonopy, phonon dispersion from given force constants (16 atoms): 2 s on 4 vCPUs (AMD EPYC).", "Together these used 12 vCPU-hours."]}}